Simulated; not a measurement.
{"formula": "BaAgAs", "space_group": "P6_3/mmc", "property": "quasiparticle band gap", "method": {"name": "G₀W₀ from r²SCAN with the DFT code's correction for the incomplete basis, without phonons or spin–orbit coupling, but for the values that name the coupling", "program": "The DFT code, with the basis correction from", "known_error": "In our tests on 29 compounds of Ag, G₀W₀ from r²SCAN with the basis correction and the self-energy's diagonal alone missed 16 measured band gaps by 0.2 eV on average (by 7% in the median) and by 0.4 at worst, and was too wide in 4 and too narrow in 12. It lay from 0.27 eV below to 0.70 eV above the 13 measured optical gaps, which excitons can lower, and differed from them by 9% in the median. Spin–orbit coupling was included in those tests."}, "notes": ["For the gap with spin–orbit coupling, each band edge is moved as the coupling moves it in r²SCAN."], "structure": {"cell": {"a": 4.607, "c": 8.91}, "sites": [["Ba", "2a", 0, 0, 0], ["Ag", "2c", "1/3", "2/3", 0.25], ["As", "2d", "1/3", "2/3", 0.75]], "relaxed_in": "r²SCAN+rVV10", "starting_structure": "a measured one from the Crystallography Open Database"}, "values": {"band_gap_eV": 0.71, "gap_type": "direct", "valence_top_at": "Γ", "conduction_bottom_at": "Γ", "least_direct_gap_eV": 0.71, "numerical_error_eV": 0.26, "quasiparticle_weight_at_valence_top": 0.73, "quasiparticle_weight_at_conduction_bottom": 0.74, "gap_between_the_same_states_in_r²SCAN_eV": 0.41, "gap_between_the_same_states_with_bare_exchange_eV": 5.3, "band_gap_with_spin_orbit_eV": 0.66, "least_direct_gap_with_spin_orbit_eV": 0.66}, "ground_state": {"method": "r²SCAN+rVV10", "program": "dft", "energy_above_hull_meV_per_atom": 0, "band_gap_eV": 0.39, "magnetic_order": "none"}, "notes_on_the_results": {"notes": ["G₀W₀ starts from r²SCAN without rVV10, whose gap on this structure is 0.41 eV.", "On 108 k-points, with the screening and the empty bands cut off at 100 eV, G₀W₀'s gap is an unconverged 0.51 eV between the final edge states. Extrapolating the mesh, from 75 and 108 points, changes that by +0.06 eV. The DFT code's own correction for the incomplete basis, taken from two further runs on that finer mesh, one without it and one with it and with the program's own choice of bands and screening cutoff, changes it by +0.13 eV. The numerical error is about ±0.26 eV, mostly from the basis. The basis's share of that error isn't measured for this crystal, but is taken as 40% of the correction, and at least 0.25 eV.", "The compact d levels of Ag converge very slowly with the basis in GW, so where they form a band edge, the gap rests on the DFT code's correction for that basis, and may be off by a few tenths of an eV.", "As is usual, this G₀W₀ takes only the self-energy's diagonal, and linearises the quasiparticle equation. The weights Z are from the runs without the basis correction.", "The DFT code gives the quasiparticle levels and their correction for the basis, and our own scripts extrapolate them in k-points and interpolate them onto a denser mesh of k-points."]}, "run_times": {"this_property": ["G₀W₀@r²SCAN quasiparticle energies with their ground state (6 atoms, 75 k-points, 416 bands, 100 eV screening cutoff): 31 s on 4 vCPUs (AMD EPYC).", "G₀W₀@r²SCAN quasiparticle energies with their ground state (6 atoms, 108 k-points, 416 bands, 100 eV screening cutoff): 18 s on 16 vCPUs (AMD EPYC).", "r²SCAN+rVV10 single point with band energies (6 atoms, 196 k-points, bands at 20 k-points): 8 s on 4 vCPUs (AMD EPYC).", "G₀W₀@r²SCAN quasiparticle energies without the basis correction, with their ground state (6 atoms, 108 k-points, 416 bands, 100 eV screening cutoff): 2.9 min on 4 vCPUs (Intel Xeon).", "G₀W₀@r²SCAN quasiparticle energies with the basis correction, with their ground state (6 atoms, 108 k-points, 264 bands, 100 eV screening cutoff): 2.2 min on 4 vCPUs (Intel Xeon).", "r²SCAN single point, 2 runs (6 atoms): 6 s (75 k-points) and 8 s (320 k-points) on 4 vCPUs (AMD EPYC).", "r²SCAN single point with band energies, 2 runs (6 atoms, 196 k-points): 8 s (bands at 3 k-points) and 19 s (bands at 76 k-points) on 4 vCPUs (AMD EPYC).", "r²SCAN+SOC single point with band energies (6 atoms, 108 k-points, with a search for the band edges over many further k-points): 6 s on 16 vCPUs (AMD EPYC).", "Together these used 32 vCPU-minutes."]}}